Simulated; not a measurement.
{"series": "Ions by the loss of NtBu from M(NtBu)H3, in the gas", "what_changes": "the central atom, M", "about": "These values are gathered from the members' own records, and the series may have further members that aren't given here. A pair of members is compared in the methods that have both. The methods disagree on it if two put it in opposite orders, each by more than any stated margin, and it's otherwise too close to tell if one is within that margin. Signs are counted likewise. A percentage is null where the mean size is within the margin. Agreement between methods doesn't show that they're right.", "quantities": [{"quantity": "the threshold at 0 K of dissociative attachment, with the electron on what is lost, in eV", "methods_and_checks": ["A threshold is the least energy that an electron has to bring for the parts at rest, with no barrier or resonance calculated, and a negative one means that the step gives out energy. Single points in PySCF, in a triple-zeta basis with diffuse functions (quadruple zeta for CCSD(T)), on ωB97X-D3(BJ) structures, with a shared spin–orbit shift and, unless the value is vertical, zero-point energy. A member may never have been made. Each ion has the lowest form that any start reached. Other isomers weren't searched for, and may lie lower. Thresholds of attachment aren't checked against measurements."], "members": [{"member": "e⁻ + V(NtBu)H3 → VH3 + NtBu⁻", "note": "ωB97M-V is 1.07 eV from CCSD(T) for this value, so the main value is unsure. CCSD(T) is unsure, since its triples move it by 1.18 eV for this value. Its own record has more doubts.", "ωB97M-V": 3.58, "PBE0-D3(BJ)": 3.75, "r²SCAN-D4": 4.17, "B2GP-PLYP-D3(BJ)": 4.97, "CCSD(T)": 4.65}, {"member": "e⁻ + Nb(NtBu)H3 → NbH3 + NtBu⁻", "note": "ωB97M-V is 0.52 eV from CCSD(T) for this value, so the main value is unsure. NbH3 keeps 1 imaginary mode, of up to 93i cm⁻¹, which pushing the atoms that way didn't remove.", "ωB97M-V": 5.49, "PBE0-D3(BJ)": 5.57, "r²SCAN-D4": 5.56, "B2GP-PLYP-D3(BJ)": 6.16, "CCSD(T)": 6.01}, {"member": "e⁻ + Ta(NtBu)H3 → TaH3 + NtBu⁻", "ωB97M-V": 6.23, "PBE0-D3(BJ)": 6.27, "r²SCAN-D4": 6.2, "B2GP-PLYP-D3(BJ)": 6.75, "CCSD(T)": 6.5}], "agreement": {"margin": 0.05, "all methods": {"on_each_member's_sign": {"agree": 3, "disagree": 0}, "on_each_pair's_order": {"agree": 3, "disagree": 0}}, "PBE0-D3(BJ) against ωB97M-V": {"on_each_member's_sign": {"agree": 3, "disagree": 0}, "on_each_pair's_order": {"agree": 3, "disagree": 0}, "mean_difference": 0.0967, "mean_absolute_difference_as_percent_of_the_mean_size": 1.9, "mean_absolute_difference_in_changes_between_members_as_percent_of_their_mean_size": 4.9}, "r²SCAN-D4 against ωB97M-V": {"on_each_member's_sign": {"agree": 3, "disagree": 0}, "on_each_pair's_order": {"agree": 3, "disagree": 0}, "mean_difference": 0.21, "mean_absolute_difference_as_percent_of_the_mean_size": 4.5, "mean_absolute_difference_in_changes_between_members_as_percent_of_their_mean_size": 23.4}, "B2GP-PLYP-D3(BJ) against ωB97M-V": {"on_each_member's_sign": {"agree": 3, "disagree": 0}, "on_each_pair's_order": {"agree": 3, "disagree": 0}, "mean_difference": 0.86, "mean_absolute_difference_as_percent_of_the_mean_size": 16.9, "mean_absolute_difference_in_changes_between_members_as_percent_of_their_mean_size": 32.8}, "CCSD(T) against ωB97M-V": {"on_each_member's_sign": {"agree": 3, "disagree": 0}, "on_each_pair's_order": {"agree": 3, "disagree": 0}, "mean_difference": 0.62, "mean_absolute_difference_as_percent_of_the_mean_size": 12.2, "mean_absolute_difference_in_changes_between_members_as_percent_of_their_mean_size": 30.2}}}, {"quantity": "the threshold at 0 K of dissociative ionisation, in eV", "methods_and_checks": ["A threshold is the least energy that an electron has to bring for the parts at rest, with no barrier or resonance calculated, and a negative one means that the step gives out energy. Single points in PySCF, in a triple-zeta basis with diffuse functions (quadruple zeta for CCSD(T)), on ωB97X-D3(BJ) structures, with a shared spin–orbit shift and, unless the value is vertical, zero-point energy. A member may never have been made. Each ion has the lowest form that any start reached. Other isomers weren't searched for, and may lie lower. The check that follows covers only the members that are marked as within it. On 16 measured thresholds of dissociative ionisation (of halomethanes, three hydrides and three carbonyls), ωB97M-V is off by a mean of 0.25 eV (2.1%), which passes the limit of 3% that was set beforehand, as do its trends."], "members": [{"member": "e⁻ + V(NtBu)H3 → VH3⁺ (rearranged) + NtBu + 2 e⁻", "note": "VH3⁺ has 1 new H–H contact at a bonding distance (0.77 Å). So this value isn't comparable with an intact ion's. ωB97M-V is 1.16 eV from CCSD(T) for this value, so the main value is unsure. CCSD(T) is unsure, since its triples move it by 1.62 eV for this value.", "ωB97M-V": 10.72, "PBE0-D3(BJ)": 10.8, "r²SCAN-D4": 11.53, "B2GP-PLYP-D3(BJ)": 11.92, "CCSD(T)": 11.89}, {"member": "e⁻ + Nb(NtBu)H3 → NbH3⁺ + NtBu + 2 e⁻", "note": "ωB97M-V is 0.55 eV from CCSD(T) for this value, so the main value is unsure. CCSD(T) is unsure, since its triples move it by 0.67 eV for this value.", "ωB97M-V": 13.78, "PBE0-D3(BJ)": 13.84, "r²SCAN-D4": 13.97, "B2GP-PLYP-D3(BJ)": 14.4, "CCSD(T)": 14.33}, {"member": "e⁻ + Ta(NtBu)H3 → TaH3⁺ + NtBu + 2 e⁻", "ωB97M-V": 14.25, "PBE0-D3(BJ)": 14.27, "r²SCAN-D4": 14.31, "B2GP-PLYP-D3(BJ)": 14.7, "CCSD(T)": 14.58}], "agreement": {"margin": 0.05, "all methods": {"on_each_member's_sign": {"agree": 3, "disagree": 0}, "on_each_pair's_order": {"agree": 3, "disagree": 0}}, "PBE0-D3(BJ) against ωB97M-V": {"on_each_member's_sign": {"agree": 3, "disagree": 0}, "on_each_pair's_order": {"agree": 3, "disagree": 0}, "mean_difference": 0.0533, "mean_absolute_difference_as_percent_of_the_mean_size": 0.4, "mean_absolute_difference_in_changes_between_members_as_percent_of_their_mean_size": 1.7}, "r²SCAN-D4 against ωB97M-V": {"on_each_member's_sign": {"agree": 3, "disagree": 0}, "on_each_pair's_order": {"agree": 3, "disagree": 0}, "mean_difference": 0.353, "mean_absolute_difference_as_percent_of_the_mean_size": 2.7, "mean_absolute_difference_in_changes_between_members_as_percent_of_their_mean_size": 21.2}, "B2GP-PLYP-D3(BJ) against ωB97M-V": {"on_each_member's_sign": {"agree": 3, "disagree": 0}, "on_each_pair's_order": {"agree": 3, "disagree": 0}, "mean_difference": 0.757, "mean_absolute_difference_as_percent_of_the_mean_size": 5.9, "mean_absolute_difference_in_changes_between_members_as_percent_of_their_mean_size": 21.2}, "CCSD(T) against ωB97M-V": {"on_each_member's_sign": {"agree": 3, "disagree": 0}, "on_each_pair's_order": {"agree": 3, "disagree": 0}, "mean_difference": 0.683, "mean_absolute_difference_as_percent_of_the_mean_size": 5.3, "mean_absolute_difference_in_changes_between_members_as_percent_of_their_mean_size": 23.8}}}, {"quantity": "the threshold at 0 K of dissociative attachment, with the electron on what remains, in eV", "methods_and_checks": ["A threshold is the least energy that an electron has to bring for the parts at rest, with no barrier or resonance calculated, and a negative one means that the step gives out energy. Single points in PySCF, in a triple-zeta basis with diffuse functions (quadruple zeta for CCSD(T)), on ωB97X-D3(BJ) structures, with a shared spin–orbit shift and, unless the value is vertical, zero-point energy. A member may never have been made. Each ion has the lowest form that any start reached. Other isomers weren't searched for, and may lie lower. Thresholds of attachment aren't checked against measurements."], "members": [{"member": "e⁻ + V(NtBu)H3 → VH3⁻ + NtBu", "note": "ωB97M-V is 1.17 eV from CCSD(T) for this value, so the main value is unsure. CCSD(T) is unsure, since its triples move it by 1.49 eV for this value. Its own record has more doubts.", "ωB97M-V": 2.32, "PBE0-D3(BJ)": 2.45, "r²SCAN-D4": 3.04, "B2GP-PLYP-D3(BJ)": 3.78, "CCSD(T)": 3.49}, {"member": "e⁻ + Nb(NtBu)H3 → NbH3⁻ + NtBu", "note": "ωB97M-V is 0.51 eV from CCSD(T) for this value, so the main value is unsure. CCSD(T) is unsure, since its triples move it by 0.64 eV for this value. Its own record has more doubts.", "ωB97M-V": 4.45, "PBE0-D3(BJ)": 4.39, "r²SCAN-D4": 4.4, "B2GP-PLYP-D3(BJ)": 5.13, "CCSD(T)": 4.95}, {"member": "e⁻ + Ta(NtBu)H3 → TaH3⁻ + NtBu", "ωB97M-V": 5.66, "PBE0-D3(BJ)": 5.54, "r²SCAN-D4": 5.52, "B2GP-PLYP-D3(BJ)": 6.23, "CCSD(T)": 5.96}], "agreement": {"margin": 0.05, "all methods": {"on_each_member's_sign": {"agree": 3, "disagree": 0}, "on_each_pair's_order": {"agree": 3, "disagree": 0}}, "PBE0-D3(BJ) against ωB97M-V": {"on_each_member's_sign": {"agree": 3, "disagree": 0}, "on_each_pair's_order": {"agree": 3, "disagree": 0}, "mean_difference": -0.0167, "mean_absolute_difference_as_percent_of_the_mean_size": 2.5, "mean_absolute_difference_in_changes_between_members_as_percent_of_their_mean_size": 7.5}, "r²SCAN-D4 against ωB97M-V": {"on_each_member's_sign": {"agree": 3, "disagree": 0}, "on_each_pair's_order": {"agree": 3, "disagree": 0}, "mean_difference": 0.177, "mean_absolute_difference_as_percent_of_the_mean_size": 7.3, "mean_absolute_difference_in_changes_between_members_as_percent_of_their_mean_size": 25.7}, "B2GP-PLYP-D3(BJ) against ωB97M-V": {"on_each_member's_sign": {"agree": 3, "disagree": 0}, "on_each_pair's_order": {"agree": 3, "disagree": 0}, "mean_difference": 0.903, "mean_absolute_difference_as_percent_of_the_mean_size": 21.8, "mean_absolute_difference_in_changes_between_members_as_percent_of_their_mean_size": 26.6}, "CCSD(T) against ωB97M-V": {"on_each_member's_sign": {"agree": 3, "disagree": 0}, "on_each_pair's_order": {"agree": 3, "disagree": 0}, "mean_difference": 0.657, "mean_absolute_difference_as_percent_of_the_mean_size": 15.8, "mean_absolute_difference_in_changes_between_members_as_percent_of_their_mean_size": 26.0}}}]}